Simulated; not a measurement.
{"formula": "Sn2SbSe", "space_group": "P4mm", "property": "Bader charges", "method": {"name": "r²SCAN+rVV10, with Bader's analysis of the density", "program": "our DFT code", "known_error": "In our tests on over 100 crystals, our DFT code's and VASP's mean charges of an element differed by 0.01 e in the median, and by about 0.3 e at most, in perchlorates, where our DFT code's match a calculation with all the electrons."}, "notes": ["Sites are numbered by element in the order of the structure's list, and are given only where an element's atoms differ by 0.05 e or more.", "A Bader charge is not an oxidation state: in a salt it's usually smaller, and in an alloy it also counts how the atoms share the space.", "Our own script averages the atoms' charges, and gives any maximum of the density on a bond between two like atoms of a non-metal or metalloid to those atoms.", "Electrons between the atoms, as in an electride, count as an atom's unless the density has a maximum there.", "The values leave out spin–orbit coupling."], "values": {"mean_charges_e": {"Sn": 0.63, "Sb": -0.39, "Se": -0.88}, "charges_of_unlike_sites_e": {"Sn1": 0.74, "Sn2": 0.53}, "mean_basin_volumes_Å3": {"Sn": 25.0, "Sb": 32.6, "Se": 30.2}}, "structure": {"cell": {"a": 4.228, "c": 6.308}, "sites": [["Sn", "1a", 0, 0, 0], ["Sn", "1b", 0.5, 0.5, 0.4575], ["Sb", "1a", 0, 0, 0.5203], ["Se", "1b", 0.5, 0.5, 0.0244]], "relaxed_in": "r²SCAN+rVV10", "starting_structure": "a calculated one from the Alexandria database"}, "ground_state": {"method": "r²SCAN+rVV10", "program": "our DFT code", "energy_above_hull_meV_per_atom": 36, "magnetic_order": "none"}, "run_times": {"this_property": ["Our DFT code, r²SCAN+rVV10 single point with Bader charges (4 atoms, 1,792 k-points): 30 s on 4 vCPUs (AMD EPYC)."]}}